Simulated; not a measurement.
{"formula": "CdRhNpO6", "space_group": "P-31c", "property": "relaxed structure and formation energy", "method": {"name": "r²SCAN", "program": "dft", "known_error": "On compounds of Pa to Cm in our tests, with or without rVV10, it missed over 50 measured formation enthalpies by 0.07 to 0.08 eV per atom and 147 volumes by 2.2% on average."}, "notes": ["A learned potential took the relaxation's first steps, and DFT finished it. No distortion of lower symmetry was looked for, except any that an order of spins or orbitals brings, so the crystal may be unstable against one.", "The values with spin–orbit coupling rest on a further run, with no atom moved and the spins started along c. All the others leave it out. With Pa to Cm we haven't tested the coupling's effect on the formation energy against measurement, and it can differ much between functionals and between programs.", "The hull is built from a list of measured and predicted phases of these elements, in the same method. Most of those were relaxed by a learned potential and then loosely by DFT, which in a few left the potential's cell as it was.", "In our tests the cohesive energies of 22 transition metals missed by 0.4 eV per atom on average, and a compound carries its elements' errors in proportion.", "In our tests the cohesive energies of Th to Cm missed by up to 1 eV per atom.", "The formation energy is relative to hcp Cd, fcc Rh, α-Np and O₂ molecules.", "Our list of phases has no other structure of this formula, so none was compared.", "A partly filled 5f shell has several states in r²SCAN, and a calculation can end in one that is up to 0.1 eV per atom above the lowest, with another gap and another ranking of the magnetic orders.", "The moments on neptunium are the spins alone, without the orbital moment, which opposes the spin and is usually as large or larger. The real moments on neptunium, and their order, may be quite different, or they may vanish.", "Neptunium has no stable isotope, so this crystal is radioactive.", "Its gap is called direct or indirect in the zone of the magnetic cell, which is twice as large as the crystal's primitive cell and folds its bands. r²SCAN puts the filled 5f levels of neptunium too high and the empty ones too low, so the real gap may be much wider than r²SCAN's, as it was by 1.5 to 2 eV in our tests of three dioxides.", "The magnetic orders were compared without spin–orbit coupling, which is strong on Rh, and can change which is lowest.", "r²SCAN can choose the wrong magnetic order, or give one to a crystal that really has none."], "caution": "Some of these results are doubtful; see the notes after them.", "structure": {"cell": {"a": 5.285, "c": 9.726}, "sites": [["Cd", "2b", 0, 0, 0], ["Rh", "2c", "1/3", "2/3", 0.25], ["Np", "2d", "2/3", "1/3", 0.25], ["O", "12i", 0.0109, 0.3589, 0.1372]], "relaxed_in": "r²SCAN", "before_relaxation": {"source": "a calculated one from the Alexandria database", "space_group": "P-31c", "cell": {"a": 5.227, "c": 10.306}, "sites": [["Cd", "2b", 0, 0, 0], ["Rh", "2c", "1/3", "2/3", 0.25], ["Np", "2d", "2/3", "1/3", 0.25], ["O", "12i", 0.0003, 0.3505, 0.1388]]}}, "values": {"formation_energy_eV_per_atom": -1.894, "energy_above_hull_meV_per_atom": 77, "cohesive_energy_eV_per_atom": 5.0, "band_gap_eV": 0.13, "gap_is_direct": false, "least_direct_gap_eV": 0.19, "density_g_per_cm3": 7.74, "volume_Å3_per_atom": 13.07, "magnetic_order": "antiferromagnetic", "kind_of_order_is_decided_in_this_method": true, "net_moment_μB_per_formula_unit": 0.0, "formation_energy_with_spin_orbit_eV_per_atom": -1.926, "band_gap_with_spin_orbit_eV": 0.13, "dimensions_of_bonding": 3, "is_polar": false, "nearest_neighbours_Å": {"Rh–O": 2.0, "Np–O": 2.07, "Cd–O": 2.3}, "neighbours": {"Cd": "6 O at 2.30 Å [CdO₆ octahedron]", "Rh": "6 O at 2.00 Å [RhO₆ octahedron, angles 85 to 93°]", "Np": "6 O at 2.07 Å [NpO₆ octahedron, angles 81 to 95°]", "O": "1 Rh at 2.00 Å, 1 Np at 2.07 Å and 1 Cd at 2.30 Å"}, "shortest_distances_of_other_pairs_Å": {"Rh–Np": 3.05, "Cd–Rh": 3.9, "Cd–Np": 3.9}, "lowest_mixture_of_other_formulas": [{"formula": "CdNpO4", "space_group": "Cmmm", "share_of_atoms": 0.667, "formation_energy_eV_per_atom": -2.478, "structure_is_by_analogy": true}, {"formula": "RhO2", "space_group": "P4_2/mnm", "share_of_atoms": 0.333, "formation_energy_eV_per_atom": -0.956, "structure_is_from": "the Materials Project"}], "energy_above_that_mixture_meV_per_atom": 77}, "notes_on_the_results": {"notes": ["Through its 6 O, Cd shares corners with 6 Rh and 6 Np. Through its 6 O, Rh shares edges with 3 Np, and corners with 6 Cd. Through its 6 O, Np shares edges with 3 Rh, and corners with 6 Cd.", "In its magnetic order, a distortion strains the crystal by up to 1.0% and shifts atoms by up to 0.05 Å, which is averaged out in the structure that is given. Before that averaging, Np has 6 O (2 at 2.04, 2 at 2.05 and 2 at 2.12 Å); Rh has 6 O (2 at 1.95, 2 at 2.01 and 2 at 2.03 Å).", "Spin–orbit coupling changes the gap by at most a third, and on average narrows the direct gaps by under a third of the least one, so the bands are taken not to be inverted by it. Its band edges weren't searched for again with spin–orbit coupling, so its gap with that may be too wide."]}, "run_times": {"relaxation_and_ground_state": ["The learned potential PET-OMat, first guess at the structure, which DFT may not use (18 atoms): 10 s on 4 vCPUs (AMD EPYC).", "r²SCAN single point, 10 runs (18 atoms): from 10 s (108 k-points, light settings) to 98 s (108 k-points, spin-polarised, light settings) on 4 vCPUs, summing to 6.1 min.", "r²SCAN single point, 68 runs (spin-polarised): from 11 s (18 atoms, 150 k-points, light settings) to 27 min (72 atoms, 96 k-points) on 16 vCPUs, summing to 2.8 h.", "r²SCAN single point, 3 runs (spin-polarised, light settings): from 3.9 min (36 atoms, 96 k-points) to 7.5 min (72 atoms, 48 k-points) on 32 vCPUs (Intel Xeon), summing to 17 min.", "r²SCAN relaxation, 9 runs: from 25 s (18 atoms, 108 k-points, 5 steps) to 59 min (72 atoms, 48 k-points, spin-polarised, 13 steps) on 16 vCPUs (Intel Xeon), summing to 78 min.", "r²SCAN single point with band energies, 3 runs (36 atoms, spin-polarised): from 82 s (24 k-points, bands at 13 k-points) to 5.1 min (90 k-points, bands at 93 k-points) on 16 vCPUs (Intel Xeon), summing to 10 min.", "r²SCAN+SOC single point with band energies (36 atoms, 24 k-points, bands at 13 k-points): 58 min on 16 vCPUs (Intel Xeon).", "Together these used 92 vCPU-hours."]}}